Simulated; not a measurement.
{"formula": "SrSe", "space_group": "Fm-3m", "property": "self-trapping of a carrier as a small polaron", "of": {"carrier": "electron"}, "method": {"name": "r²SCAN+rVV10 supercell at one k-point, searched from several distortions in PBEsol, with the carrier's self-interaction avoided by taking its energy from an orbital of the distorted, neutral cell and its forces from a run with a twentieth of it", "program": "VASP 6.6.1, with our DFT code for the permittivities", "known_error": "In 34 cases in oxides and halides, of which only three were free holes, it agreed with measurement on whether a carrier traps itself."}, "notes": ["A starting distortion around a single atom was calculated for Sr, and for no other element.", "The remaining notes are on the crystal's structure and ground state.", "The gap in r²SCAN+rVV10 is typically 20 to 30% too narrow, by our tests."], "values": {"trapping_energy_eV": 0.0}, "structure": {"cell": {"a": 6.243}, "sites": [["Sr", "4a", 0, 0, 0], ["Se", "4b", 0.5, 0.5, 0.5]], "relaxed_in": "r²SCAN+rVV10", "starting_structure": "a measured one from the Crystallography Open Database"}, "ground_state": {"method": "r²SCAN+rVV10", "program": "our DFT code", "energy_above_hull_meV_per_atom": 0, "magnetic_order": "none"}, "notes_on_the_results": {"notes": ["The supercell has 54 atoms, and its images lie 13.2 Å apart. In that cell, at one mean-value k-point, away from Γ, VASP relaxed one starting distortion with PBEsol, in which it never bound the electron, and then that one with r²SCAN+rVV10. In r²SCAN+rVV10, at that k-point, the undistorted cell's lowest empty orbital is 81% on Sr and 19% on Se, counting only what lies within spheres about the atoms, which would miss much of it if it is s-like.", "No self-trapped electron was found. From the likeliest starting structure it spread too far to count as localised in both functionals, even when the forces that it exerts on the atoms were artificially increased. So the trapping energy is given as 0. A large polaron, wider than the cell, isn't ruled out."]}, "run_times": {"this_property": ["Our DFT code, r²SCAN single point, 2 runs (2 atoms): 4 s (5×5×5 k-mesh) and 5 s (9×9×9 k-mesh) on 4 vCPUs (AMD EPYC).", "Our DFT code, r²SCAN single point with band energies, 2 runs (2 atoms, 5×5×5 k-mesh): 3 s (bands at 6 k-points) and 5 s (bands at 46 k-points) on 4 vCPUs (AMD EPYC).", "Our DFT code, r²SCAN DFPT Γ-point phonons, permittivity and Born charges with their ground state (2 atoms, 5×5×5 k-mesh, further k-points of its own for the field's response): 25 s on 4 vCPUs (Intel Xeon)."]}}